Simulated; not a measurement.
{"material": "amorphous Sb₃₁As₁₉Se₅₀", "nominal_atomic_percent": {"As": 19.0, "Sb": 31.0, "Se": 50.0}, "how_its_cells_were_made": "A learned potential (a NEP) cooled 6 melts of about 100 atoms (starting temperature 1200 K) at 0.7 K/ps, under 0.3 GPa, and another, PET-MAD, annealed them. VASP, in r²SCAN+rVV10 without spin, then relaxed each glass's atoms and volume at 0 K. The melts were cooled under a load, which was chosen to bring six trial glasses near their measured densities. So fast a quench leaves more disorder than a real glass has, and the composition may really crystallise or unmix.", "cells": 6, "density": {"method": "The volume that VASP's r²SCAN+rVV10 gave after the learned potential's quench.", "known_error": "It was about 4% under the measured density in 32 chalcogenide glasses and films.", "g_per_cm3": 5.06}, "thermal_conductivity": {"method": "Calculated by the harmonic theory of Allen and Feldman, in r²SCAN+rVV10 without spin, by our plane-wave PAW DFT code. That relaxed each cell's atoms again at its volume, to 0.003 eV/Å, and found its force constants by perturbation theory, at 300 eV and Γ. They were interpolated to 4×4×4 wavevectors, with the long-ranged forces of the Born charges. A mode's diffusivity sums its couplings to the others by the heat flux, and we gave that sum's delta function a Gaussian's standard deviation of 0.34 to 0.35 meV, which is four spacings of the lower half of the modes. The modes have Bose–Einstein statistics, and the structure is frozen at every temperature. Anharmonicity, the long free paths of sound waves, any electrons' heat and a film's interfaces are left out.", "known_error": "It usually reads low, and it failed its check on changes. For about 35 chalcogenide glasses and films at room temperature, it gave a median of about 0.75 of the measured value, and 0.6 to 1.15 for eight in ten. Most bulk selenides read about 0.7, as did Ge₂Sb₂Te₅, the best-measured film, while one laboratory's films and two Te-rich glasses mostly read high. It followed the changes among bulk Ge–Ga–Se glasses, but among like tellurides it did worse than assuming none. Other temperatures are unchecked, and many such glasses soften or crystallise below 600 K.", "numerical_tests": "In tests on about ten chalcogenide cells, another k-point moved the value at 300 K by up to 4%, and the recommended 500 eV by about 1% at most. Leaving out the Born charges' forces lowered it by 2 to 6%. VASP's force constants, with our own sum, gave 7% more in one cell. Twice the atoms moved GeSe₂'s by −1 ± 3%.", "cautions": ["Some of these results are doubtful; see the notes after them."], "at_300_k_w_per_m_k": 0.159, "its_standard_error_over_the_cells": 0.003, "by_cell_at_300_k_w_per_m_k": {"1": 0.157, "2": 0.164, "3": 0.17, "4": 0.163, "5": 0.151, "6": 0.149}, "thermal_diffusivity_at_300_k_mm2_per_s": 0.12, "by_temperature_w_per_m_k": {"100 K": 0.144, "150 K": 0.153, "200 K": 0.156, "250 K": 0.158, "300 K": 0.159, "400 K": 0.16, "500 K": 0.161, "600 K": 0.161}, "notes_on_the_results": {"cautions": ["In cells 1 and 6, some interpolated modes away from Γ are imaginary, and are left out.", "In cell 6, halving or doubling the Gaussian changes the value at 300 K by 18%.", "In cell 6, halving or doubling the Gaussian changes the value at 100 K by 21%."]}}, "minimum_thermal_conductivity": {"method": "Cahill and Pohl's formula, for comparison, with the speeds of sound from Voigt's averages of VASP's r²SCAN+rVV10 elastic constants. For those a learned potential proposed how the ions follow a strain.", "known_error": "It reads high. For about 35 chalcogenides, the value at 300 K was a median 1.3 times the measured one, and 1.1 to 2.1 for eight in ten. Such cells' Young's moduli average about 14% under the measured ones, so the speeds are probably a little low.", "longitudinal_and_transverse_speeds_km_per_s": [2.23, 1.17], "at_300_k_w_per_m_k": 0.26, "at_high_temperature_w_per_m_k": 0.26}, "thermodynamics": {"method": "Our harmonic sums over the same r²SCAN+rVV10 modes of our DFT code, at constant volume.", "known_error": "They weren't checked against measurements. They leave out anharmonicity, expansion, the glass transition and the configurational entropy.", "heat_capacity_j_per_g_k": {"100 K": 0.204, "150 K": 0.236, "200 K": 0.25, "250 K": 0.258, "300 K": 0.262, "400 K": 0.267, "500 K": 0.269, "600 K": 0.27}, "vibrational_entropy_at_300_k_j_per_k_and_mole_of_atoms": 44.0, "zero_point_energy_mev_per_atom": 23.1}, "vibrations": {"method": "Our sums over the same harmonic r²SCAN+rVV10 modes and Allen–Feldman diffusivities of our DFT code, with the cells pooled. A participation ratio is 1 where all atoms share a mode's energy equally.", "known_error": "They weren't checked against measurements. In four cells of various glasses, VASP's wavenumbers agreed within about 5 cm⁻¹ (root mean square). So small a cell describes the lowest band poorly, and overstates a localised mode's participation ratio.", "columns": ["per cent of the modes", "their mean diffusivity in mm²/s", "per cent of the conductivity at 300 K", "their mean participation ratio at Γ", "per cent of the infrared intensity at Γ, by the Born charges of every cell"], "by_wavenumber_per_cm": {"0 to 20": [2.9, 0.493, 12.3, 0.43, 0.6], "20 to 40": [9.5, 0.283, 23.4, 0.49, 2.1], "40 to 60": [12.1, 0.198, 20.7, 0.48, 3.8], "60 to 80": [12.0, 0.143, 14.7, 0.45, 5.5], "80 to 100": [11.2, 0.111, 10.6, 0.4, 8.7], "100 to 120": [7.6, 0.072, 4.7, 0.3, 7.1], "120 to 140": [3.8, 0.04, 1.3, 0.14, 6.0], "140 to 160": [4.0, 0.036, 1.2, 0.1, 11.6], "160 to 180": [5.6, 0.053, 2.4, 0.15, 18.6], "180 to 200": [9.4, 0.055, 4.2, 0.23, 17.2], "200 to 220": [10.1, 0.042, 3.4, 0.22, 10.0], "220 to 240": [6.3, 0.019, 1.0, 0.11, 5.1], "240 to 260": [4.1, 0.007, 0.2, 0.07, 2.9], "260 to 280": [1.2, 0.003, 0.0, 0.04, 0.6], "280 to 300": [0.1, 0.0, 0.0, 0.02, 0.1]}}, "dielectric_response": {"method": "Perturbation theory in r²SCAN+rVV10 by our DFT code, on one shifted k-point, with the ions' part from the harmonic modes at Γ. One soft mode can dominate that part in a cell, so these are medians over every cell.", "known_error": "These weren't checked against measurements, and defect levels in a quenched cell's gap can inflate them. In 99 chalcogenide cells the electronic constant was a median 6% above that of a method in VASP, and the static one 9%. In every cell, the program warned that the k-points may be too few for this response.", "electronic_dielectric_constant": 11.3, "static_dielectric_constant": 25.5, "mean_born_charges_e": {"As": 0.48, "Sb": 2.84, "Se": -1.94}}, "run_times": ["r²SCAN+rVV10 relaxation, perturbation theory with a field and Allen–Feldman sums in our DFT code, 6 runs (100 atoms): 1,040 to 1,517 s each on 16 vCPUs (AMD EPYC)."]}